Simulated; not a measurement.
{"formula": "Fe6GaGe", "space_group": "P-6m2", "property": "magnetic ground state among collinear orders", "method": {"name": "r²SCAN", "program": "dft", "known_error": "On metals of V to Ni other than oxides and halides in our tests, it told rightly whether a magnet has a net moment or is an antiferromagnet in 82 of 96, made strong magnets' net moments 14% too large on average, and gave moments to 13 of 22 that have no magnetic order. Its competing phases and elements may have used one too. Put on one zero, their energies agreed within 0.13 meV per atom in nine of ten, but about one magnetic run in fifty ended in another state."}, "notes": ["The moments are spins alone, and a site's is that within a sphere whose radius is about 0.4 of its atom's shortest bond.", "A label such as Fe1 counts that element's sites, in the structure's order.", "Moments that are too large can reverse the polarisation's sign, as they do in iron.", "r²SCAN puts the magnetic metals Cr, Fe and Co too low in energy beside many of their compounds, so one that has been made can seem unstable, most of all where that element is among its competing phases.", "In our tests r²SCAN made most magnetic metals' net moments too large, a few by over half. A weak moment can be several times too large, and even a large one may not be real."], "caution": "Some of these results are doubtful; see the notes after them.", "values": {"magnetic_order": "ferromagnetic", "kind_of_order_is_decided_in_this_method": true, "net_moment_μB_per_formula_unit": 15.13, "magnetisation_T": 1.81, "site_moments_μB": {"Fe1": 2.66, "Fe2": 2.65, "Ga": -0.15, "Ge": -0.13}, "spin_polarisation_at_fermi_level_percent": -23, "list_of_orders": [{"order": "parallel spins", "energy_meV_per_magnetic_atom": 0}, {"order": "spins opposed in none of the Fe2–Fe2 pairs at 2.48 Å, none of the Fe1–Fe2 pairs at 2.55 Å and 2/3 of the Fe1–Fe1 pairs at 2.68 Å", "energy_meV_per_magnetic_atom": 65}, {"order": "spins opposed in none of the Fe2–Fe2 pairs at 2.48 Å, half of the Fe1–Fe2 pairs at 2.55 Å and none of the Fe1–Fe1 pairs at 2.68 Å", "energy_meV_per_magnetic_atom": 126}]}, "structure": {"cell": {"a": 5.164, "c": 4.22}, "sites": [["Fe", "3j", 0.5062, 0.4938, 0], ["Fe", "3k", 0.8269, 0.1731, 0.5], ["Ga", "1a", 0, 0, 0], ["Ge", "1d", "1/3", "2/3", 0.5]], "relaxed_in": "r²SCAN", "starting_structure": "a calculated one from the Alexandria database"}, "ground_state": {"method": "r²SCAN", "program": "dft", "energy_above_hull_meV_per_atom": 37}, "notes_on_the_results": {"notes": ["By their coarse meshes of k-points, the list's energies can be several meV off.", "The polarisation is averaged over about 0.1 eV, and is negative since it favours the minority spin.", "The crystal lies 37 meV per atom above another structure of this formula, one built by analogy with a form of Ni₆AlGe, in space group P4/mmm.", "This is the lowest state found from ten collinear starts. The list's distances and energies, per Fe, are from rougher runs with fewer k-points, on the structure relaxed from parallel spins. With the two compared states relaxed and with the full k-points, the best other state lies 61 meV per Fe higher. The list leaves out further states, from +208 up."]}}